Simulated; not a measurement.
{"formula": "HfNiPtZn", "space_group": "I-4m2", "property": "plasma frequency and Fermi velocity", "method": {"name": "r²SCAN", "program": "The DFT code and BoltzTraP2 26.3.1", "known_error": "In our tests on 28 metals, its plasma frequencies missed the measured ones by 13% in the median and were mostly too high, most of all in the magnets Fe and FeSn, at 1.7 and 2.6 times the measured."}, "notes": ["BoltzTraP2 interpolated the bands from 2041 irreducible k-points. The sums over the Fermi surface are at 300 K, without spin–orbit coupling. The plasma frequency is Drude's, unscreened. All electrons are taken to have one mean free path λ, which isn't calculated. Correlations that make electrons heavier are left out."], "structure": {"cell": {"a": 3.983, "c": 7.48}, "sites": [["Hf", "2a", 0, 0, 0], ["Ni", "2c", 0, 0.5, 0.25], ["Pt", "2d", 0, 0.5, 0.75], ["Zn", "2b", 0, 0, 0.5]], "relaxed_in": "r²SCAN", "starting_structure": "a calculated one from the Alexandria database"}, "values": {"plasma_frequency_eV": 2.39, "rms_fermi_velocity_1e5_m_per_s": 3.35, "resistivity_times_mean_free_path_1e-16_ohm_m2": 33.7, "lowest_plasma_frequency_eV": 1.67, "highest_plasma_frequency_eV": 2.68, "resistivity_times_mean_free_path_along_best_axis_1e-16_ohm_m2": 28.5, "resistivity_times_mean_free_path_along_worst_axis_1e-16_ohm_m2": 53.4}, "ground_state": {"method": "r²SCAN", "program": "dft", "energy_above_hull_meV_per_atom": 52, "magnetic_order": "none"}, "notes_on_the_results": {"notes": ["The plasma frequency is 2.68 eV in the ab plane and 1.67 along c, with a root mean square of 2.39. On their own k-mesh, these sums have 0.29 states per eV and atom at the Fermi level.", "The resistivity times λ is 28.5 × 10⁻¹⁶ Ω m² in the ab plane and 53.4 along c, with a harmonic mean of 33.7."]}, "run_times": {"this_property": ["r²SCAN single point with band energies, 6 runs (4 atoms, 800 k-points): from 13 s (bands at 114 k-points) to 32 s (bands at 725 k-points) on 4 vCPUs (AMD EPYC), summing to 2.2 min.", "r²SCAN single point with band energies (4 atoms, 800 k-points, bands at 2,041 k-points): 32 s on 16 vCPUs (AMD EPYC).", "BoltzTraP2, band interpolation and Boltzmann transport, 4 runs (4 atoms, 4 bands): from 6 s (301 irreducible k-points) to 24 s (2,041 irreducible k-points) on 4 vCPUs (AMD EPYC), summing to 44 s.", "Together these used 20 vCPU-minutes."]}}